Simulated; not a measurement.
{"formula": "NH4CrF4", "space_group": "P4_2/mbc", "property": "band gap", "method": {"name": "HSE06, without phonons or spin–orbit coupling", "program": "dft", "known_error": "In our tests on 44 magnetic insulators of 3d metals, HSE06 missed the measured gap, mostly an edge of absorption, by 0.7 eV on average, and was usually too wide."}, "notes": ["Excitations within a partly filled d shell can absorb light far below this gap.", "The remaining notes are on the crystal's structure and ground state.", "r²SCAN+U+rVV10 can choose the wrong magnetic order, or give one to a crystal that really has none."], "structure": {"cell": {"a": 5.187, "c": 12.849}, "sites": [["N", "4b", 0, 0, 0.25], ["H", "16i", 0.0017, 0.1634, 0.2045], ["Cr", "4c", 0, 0.5, 0], ["F", "8f", 0, 0.5, 0.1468], ["F", "8h", 0.1788, 0.179, 0]], "relaxed_in": "r²SCAN+U+rVV10 (U = 1 eV on Cr)", "starting_structure": "a guess, made by putting other elements into another crystal's structure, and relaxing or resizing it with learned potentials"}, "values": {"band_gap_eV": 5.13, "gap_type": "direct", "valence_top_at": "Γ", "conduction_bottom_at": "Γ", "least_direct_gap_eV": 5.13, "sizes_of_the_largest_moments_within_atomic_spheres_μB": {"Cr": 2.4}}, "ground_state": {"method": "r²SCAN+U+rVV10", "program": "dft", "energy_above_hull_meV_per_atom": 0, "band_gap_eV": 3.34, "magnetic_order": "antiferromagnetic"}, "run_times": {"this_property": ["HSE06 single point with band energies (40 atoms, 16 k-points, bands at 3 k-points, spin-polarised): 56 s on 16 vCPUs (Intel Xeon)."]}}